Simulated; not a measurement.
{"formula": "Pb3(SeO3)2I2", "space_group": "C2/c", "property": "elastic stiffness", "method": {"name": "r²SCAN, from the stresses under strains of about 1% with the atoms relaxed, at 0 K", "program": "dft", "known_error": "In our tests of r²SCAN on semiconductors and insulators without moments, the bulk modulus was typically 6% from the measured one (167 crystals), and the shear modulus 4%, mostly too high (57)."}, "notes": ["The constants are the independent ones, in Voigt's notation, with x along a and y in the plane of a and b.", "The first three moduli are a polycrystal's, as Hill's means of Reuss's and Voigt's bounds, and they give the sound speeds and the Debye temperature. The hydrostatic bulk modulus is a single crystal's, in the limit of zero pressure. The minimum conductivity is Cahill's estimate of what vibrations alone would carry in the same solid fully disordered, at high temperature, and isn't the crystal's.", "An elastically stable crystal can still have unstable vibrations.", "The values leave out spin–orbit coupling.", "The remaining notes are on the crystal's structure and ground state.", "The gap in r²SCAN is typically 20 to 30% too narrow, by our tests.", "With spin–orbit coupling a gap in r²SCAN is usually too narrow, so it needn't be nearer the real one than the gap without."], "caution": "Some of these results are doubtful; see the notes after them.", "structure": {"cell": {"a": 13.522, "b": 5.794, "c": 14.618, "beta": 93.76}, "sites": [["Pb", "4e", 0, 0.0772, 0.25], ["Pb", "8f", 0.2056, 0.4758, 0.8455], ["Se", "8f", 0.1018, 0.491, 0.6313], ["I", "8f", 0.1403, 0.0109, 0.946], ["O", "8f", 0.0171, 0.4515, 0.3501], ["O", "8f", 0.1368, 0.2683, 0.7043], ["O", "8f", 0.1555, 0.2853, 0.1978]], "relaxed_in": "r²SCAN", "starting_structure": "a calculated one from the Materials Project"}, "values": {"bulk_modulus_GPa": 21.4, "shear_modulus_GPa": 14.2, "young_modulus_GPa": 35.0, "poisson_ratio": 0.23, "elastically_stable": true, "elastic_constants_GPa": {"C11": 67.6, "C12": 21.8, "C13": 12.6, "C22": 41.8, "C23": 8.7, "C33": 27.6, "C44": 12.6, "C55": 12.9, "C66": 21.7, "C15": -1.0, "C25": 0.8, "C35": 8.4, "C46": 0.2}, "density_g_per_cm3": 6.56, "hydrostatic_bulk_modulus_GPa": 17.9, "bulk_modulus_bounds_GPa": [17.9, 24.8], "shear_modulus_bounds_GPa": [12.8, 15.7], "universal_anisotropy_index": 1.5, "bulk_over_shear_modulus": 1.5, "young_moduli_along_x_y_z_GPa": [52.2, 33.9, 19.1], "linear_compressibilities_along_x_y_z_per_TPa": [2.4, 15.2, 38.1], "longitudinal_sound_speed_km_per_s": 2.48, "transverse_sound_speed_km_per_s": 1.47, "mean_sound_speed_km_per_s": 1.63, "debye_temperature_K": 173, "minimum_lattice_thermal_conductivity_W_per_m_K": 0.38}, "measured": ["Measured on Pb3(SeO3)2I2 (monoclinic): density 6.84 g/cm³ (calculated from X-ray cell)."], "ground_state": {"method": "r²SCAN", "program": "dft", "energy_above_hull_meV_per_atom": 0, "magnetic_order": "none"}, "notes_on_the_results": {"notes": ["The crystal is so anisotropic that its polycrystal's bulk modulus, and what follows from that, is only a rough guide.", "The remaining notes are on the crystal's structure and ground state.", "The ground state's band edges weren't searched for again with spin–orbit coupling, so its gap with that may be too wide."]}, "run_times": {"this_property": ["r²SCAN relaxation in a fixed cell for the elastic constants, 9 runs (26 atoms, 30 k-points): from 11 s (1 step) to 51 s (8 steps) on 16 vCPUs, summing to 5.4 min."]}}